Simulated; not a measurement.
{"material": "amorphous SiO₂/largely crystalline HfO₂ with an oxide layer of 75% Ti and 25% Ta", "family": "dipole layers between amorphous silica and largely crystalline hafnia", "design": {"dopant": "Ti", "codopant": "Ta", "share": 25}, "added_cations_1e14_per_cm2": {"Ta": 1.81, "Ti": 5.44}, "method": "Learned potentials made this structure. NEP89 quenched the two films, and PET-MAD relaxed them, and then, with every mass set to 25 u, melted the middle of the stack at 5000 K, held it at 3200 K for 4.5 ps, cooled it to 1400 K in 9 ps and then to 100 K, and relaxed it. r²SCAN at 500 eV (PAW, Γ point, dipole correction) then relaxed it for up to 12 steps, towards 0.12 eV/Å. Atoms tagged 0 stayed where the potentials put them, and those tagged 2 moved as one body. The undoped stacks' and crystalline oxides' values were calculated beforehand in the DFT code, with the same PAW files. A threshold shift is the vacuum step of a blank, which is the same stack with a layer of HfO₂, less this stack's.", "check_against_measurements": "This method missed its check: for six elements, differences between mean shifts were 0.32 V off, where 0.25 was allowed and predicting no change gives 0.44. That supports a large change's direction, and not its size. The other quantities are unchecked. Measured with Ti alone, in other stacks: about +0.25 V for 1 nm of its oxide (Maeng et al., Applied Physics Letters 96, 082905, 2010).", "limits": "There is no silicon channel, gate metal or fixed charge, and the layer was put at the interface by hand. The potentials have no explicit long-range electrostatics. PET-MAD's energies favour large dipoles more than r²SCAN's do, so it probably exaggerates differences between layers. The slab's free faces can set its gap. The melt's height is fixed by an assumed volume for each oxide, which the added thickness mostly repeats.", "note": "This is one small glass. Its step scatters from glass to glass by 0.6 to 1.2 V, depending on the layer, so only the mean of many is a prediction. A state's shares are as the DFT code divides it among the atoms, and another division would give other shares.", "zero_of_the_shifts": "The blank only adds HfO₂ to HfO₂, which should shift nothing, yet its vacuum step lies 0.26 ± 0.05 V from that of the stack with no layer, for an unknown cause. So the zero of these shifts is unsure by about that much, and those from the blank were mostly more negative than the measured ones.", "threshold_shift_of_all_cells_V": {"mean": -0.002, "standard_error": 0.066, "cells": 128, "mean_from_the_stack_with_no_layer": 0.263}, "r2SCAN": {"vacuum_step_hafnia_less_silica_eV": -1.276, "slab_gap_eV": 3.118, "highest_filled_state_shares": {"O": 0.95, "Si": 0.0, "Hf": 0.04, "Ta": 0.0, "Ti": 0.0}, "lowest_empty_state_shares": {"O": 0.17, "Si": 0.0, "Hf": 0.02, "Ta": 0.01, "Ti": 0.8}, "threshold_shift_V": -0.249, "largest_force_left_eV_per_angstrom": 0.23, "dopants": {"Ta": {"effective_coordination_number": 5.34, "oxygen_bond_angstrom": 1.967, "share_of_its_oxygens_on_Si": 0.1, "share_of_its_oxygens_on_Hf": 0.7}, "Ti": {"effective_coordination_number": 4.72, "oxygen_bond_angstrom": 1.907, "share_of_its_oxygens_on_Si": 0.27, "share_of_its_oxygens_on_Hf": 0.65}}, "Si_O_Si_bridges": 42, "oxygens_on_one_Si": 12, "O_O_bonds": 0}, "structure_from_the_learned_potentials": {"cell_angstrom": [10.5, 10.5, 29.0], "elements": "O Si Si O O O Si O O O O Si O Si Si O Si Si O O O Si Si O O O O O O O O O Si O O O Si Si O O O Si O O O O Si O Si O Si O O O O Si O O Si Si O O Si Si O O Si O Si O O O Hf O O Hf O O Hf O O O Hf Hf Hf O O Hf O O Hf O O Hf O O O Hf O O O O O O Hf Hf O O O O O O O O O O O Hf Hf O O O O O O Hf Hf O O Hf O O Hf Hf Hf O O O O Hf O Hf Hf Hf O O Ta O O O O O O O Ti O O Ti O O Ti Ti O Ta O O Ti O Ti", "tags": "1101111001111010111110111011011110010100000000110000011001111100100100001221221122211221221112221111111221112112122212211121221222112222211112211111111111111111111111111", "positions_angstrom": [[1.698, 2.524, 9.425], [1.655, 8.013, 9.352], [0.545, 3.571, 8.799], [10.444, 5.203, 15.725], [0.058, 4.559, 9.975], [4.432, 9.25, 15.484], [3.827, 4.144, 12.684], [4.433, 6.752, 5.212], [5.133, 9.379, 5.708], [9.438, 0.106, 10.823], [4.753, 5.38, 9.4], [10.074, 6.029, 10.489], [7.689, 9.032, 9.784], [8.955, 9.348, 6.849], [1.314, 9.498, 16.766], [5.259, 4.156, 5.268], [10.171, 7.077, 13.306], [6.42, 8.781, 10.797], [7.18, 2.04, 16.355], [4.523, 1.923, 9.625], [7.117, 6.058, 12.312], [8.358, 6.497, 8.102], [2.392, 9.959, 11.655], [4.647, 5.417, 12.084], [3.156, 3.464, 11.379], [4.256, 7.725, 7.649], [8.712, 6.353, 9.668], [10.081, 5.957, 12.102], [6.817, 6.023, 8.026], [4.72, 1.586, 15.837], [5.792, 7.308, 10.527], [6.869, 8.82, 12.36], [5.652, 0.743, 9.383], [9.848, 2.943, 7.825], [9.446, 10.3, 8.063], [3.264, 9.049, 12.671], [4.066, 5.213, 5.646], [3.05, 2.217, 10.364], [5.896, 3.523, 7.678], [5.955, 1.586, 5.753], [10.474, 4.151, 5.535], [6.244, 3.152, 6.132], [1.408, 8.662, 7.886], [2.59, 8.597, 5.645], [10.284, 9.016, 5.923], [8.441, 7.936, 7.422], [5.957, 5.78, 11.174], [9.215, 0.286, 13.56], [6.064, 0.06, 6.366], [7.864, 3.404, 5.946], [1.165, 8.214, 6.352], [2.559, 4.74, 5.198], [1.379, 4.453, 7.702], [7.296, 1.063, 9.44], [2.932, 0.915, 11.292], [1.242, 4.994, 6.15], [0.971, 6.608, 6.181], [2.59, 6.693, 9.296], [9.903, 10.049, 12.307], [8.511, 10.421, 9.498], [5.396, 10.008, 10.432], [6.713, 4.564, 10.264], [9.262, 3.897, 6.61], [3.867, 6.323, 8.439], [2.249, 9.181, 10.249], [5.434, 0.229, 7.866], [4.122, 8.143, 6.051], [0.377, 7.373, 10.063], [6.134, 4.733, 8.74], [9.126, 5.378, 7.252], [7.634, 10.082, 6.209], [3.843, 5.244, 7.245], [3.724, 2.947, 17.377], [5.554, 7.68, 21.985], [5.552, 10.404, 21.791], [5.555, 5.979, 16.021], [9.053, 7.68, 21.983], [7.305, 5.194, 23.746], [9.186, 10.274, 19.665], [7.346, 3.833, 19.9], [9.056, 10.403, 21.792], [0.303, 2.753, 23.796], [9.053, 3.901, 23.373], [9.103, 4.864, 19.574], [3.712, 7.68, 18.554], [3.802, 5.194, 23.746], [9.051, 2.429, 21.983], [1.941, 5.056, 19.71], [3.802, 8.002, 23.798], [7.303, 2.752, 23.802], [7.233, 2.349, 18.444], [0.499, 9.006, 19.702], [5.62, 3.556, 18.109], [9.055, 9.15, 23.375], [0.304, 8.002, 23.798], [0.304, 10.445, 23.749], [2.64, 4.579, 13.758], [0.225, 2.194, 17.584], [4.929, 3.199, 13.427], [2.626, 9.362, 17.794], [7.23, 6.368, 19.858], [0.55, 8.076, 16.88], [7.246, 1.074, 20.141], [0.302, 5.195, 23.746], [2.054, 3.9, 23.373], [2.926, 8.302, 14.448], [3.84, 6.307, 20.184], [3.839, 1.044, 20.19], [7.303, 10.443, 23.749], [2.261, 1.708, 18.085], [1.158, 7.06, 14.004], [9.055, 5.154, 21.789], [7.226, 9.053, 19.923], [2.054, 10.403, 21.792], [5.554, 5.154, 21.79], [5.554, 2.429, 21.986], [5.072, 6.237, 18.019], [5.554, 3.901, 23.373], [7.303, 6.565, 22.273], [9.326, 6.247, 18.1], [9.883, 2.009, 15.785], [0.176, 6.252, 20.189], [2.054, 2.429, 21.984], [5.741, 7.137, 14.437], [3.804, 2.753, 23.799], [3.803, 1.314, 22.274], [5.487, 4.938, 19.6], [7.304, 8.002, 23.8], [2.052, 5.154, 21.79], [2.054, 9.15, 23.374], [9.033, 1.374, 18.402], [2.093, 3.913, 16.584], [0.302, 6.564, 22.272], [5.554, 9.151, 23.375], [0.302, 1.314, 22.273], [2.053, 7.681, 21.982], [3.803, 10.444, 23.75], [8.882, 6.89, 14.329], [3.524, 3.963, 19.197], [2.148, 0.098, 19.567], [3.821, 9.028, 19.965], [7.302, 1.315, 22.275], [3.803, 6.565, 22.272], [5.534, 10.195, 19.754], [0.379, 1.018, 20.153], [7.086, 4.647, 15.417], [5.597, 10.36, 16.377], [7.212, 10.148, 15.538], [1.77, 9.659, 15.243], [3.229, 6.579, 15.685], [4.63, 4.186, 15.864], [5.633, 8.848, 17.91], [0.377, 3.815, 19.178], [8.948, 8.694, 18.318], [7.239, 7.395, 13.468], [7.311, 6.747, 16.827], [0.988, 10.261, 12.38], [0.156, 7.581, 18.584], [8.69, 3.912, 17.646], [9.71, 8.44, 12.516], [8.789, 5.366, 16.397], [8.462, 1.194, 14.967], [0.448, 0.148, 17.459], [6.051, 2.99, 15.0], [5.647, 0.886, 18.117], [1.956, 6.628, 18.441], [1.89, 5.255, 15.284], [7.416, 2.258, 13.894], [7.39, 7.75, 18.526]]}, "structure_after_r2SCAN": {"cell_angstrom": [10.5, 10.5, 29.0], "elements": "O Si Si O O O Si O O O O Si O Si Si O Si Si O O O Si Si O O O O O O O O O Si O O O Si Si O O O Si O O O O Si O Si O Si O O O O Si O O Si Si O O Si Si O O Si O Si O O O Hf O O Hf O O Hf O O O Hf Hf Hf O O Hf O O Hf O O Hf O O O Hf O O O O O O Hf Hf O O O O O O O O O O O Hf Hf O O O O O O Hf Hf O O Hf O O Hf Hf Hf O O O O Hf O Hf Hf Hf O O Ta O O O O O O O Ti O O Ti O O Ti Ti O Ta O O Ti O Ti", "tags": "1101111001111010111110111011011110010100000000110000011001111100100100001221221122211221221112221111111221112112122212211121221222112222211112211111111111111111111111111", "positions_angstrom": [[1.66, 2.501, 9.39], [1.713, 8.036, 9.335], [0.545, 3.571, 8.799], [10.604, 5.187, 15.356], [0.097, 4.607, 9.956], [4.504, 9.618, 15.139], [3.851, 4.236, 12.516], [4.433, 6.752, 5.212], [5.133, 9.379, 5.708], [9.419, 0.046, 10.752], [4.759, 5.385, 9.392], [10.139, 6.083, 10.472], [7.6, 9.084, 9.653], [8.955, 9.348, 6.849], [1.282, 9.706, 16.398], [5.259, 4.156, 5.268], [10.232, 7.083, 13.3], [6.371, 8.867, 10.71], [7.089, 2.041, 16.019], [4.482, 1.954, 9.596], [7.221, 6.271, 12.23], [8.358, 6.497, 8.102], [2.482, 9.961, 11.495], [4.73, 5.527, 12.063], [3.134, 3.6, 11.217], [4.256, 7.725, 7.649], [8.776, 6.418, 9.657], [10.154, 5.993, 12.087], [6.817, 6.023, 8.026], [4.704, 1.828, 15.49], [5.767, 7.384, 10.471], [6.905, 9.014, 12.227], [5.633, 0.799, 9.358], [9.848, 2.943, 7.825], [9.446, 10.3, 8.063], [3.46, 9.129, 12.471], [4.066, 5.213, 5.646], [3.014, 2.268, 10.32], [5.896, 3.523, 7.678], [5.955, 1.586, 5.753], [10.474, 4.151, 5.535], [6.244, 3.152, 6.132], [1.408, 8.662, 7.886], [2.59, 8.597, 5.645], [10.284, 9.016, 5.923], [8.441, 7.936, 7.422], [6.034, 5.891, 11.149], [9.421, 0.421, 13.381], [6.064, 0.06, 6.366], [7.864, 3.404, 5.946], [1.165, 8.214, 6.352], [2.559, 4.74, 5.198], [1.379, 4.453, 7.702], [7.281, 1.117, 9.418], [2.799, 1.012, 11.302], [1.242, 4.994, 6.15], [0.971, 6.608, 6.181], [2.575, 6.67, 9.281], [9.924, 9.983, 12.198], [8.473, 10.446, 9.441], [5.334, 10.087, 10.404], [6.751, 4.634, 10.262], [9.262, 3.897, 6.61], [3.867, 6.323, 8.439], [2.463, 9.232, 10.064], [5.434, 0.229, 7.866], [4.122, 8.143, 6.051], [0.445, 7.469, 10.143], [6.134, 4.733, 8.74], [9.126, 5.378, 7.252], [7.634, 10.082, 6.209], [3.843, 5.244, 7.245], [3.754, 3.132, 17.055], [5.51, 7.892, 21.567], [5.509, 10.615, 21.374], [5.663, 6.127, 15.742], [9.009, 7.891, 21.566], [7.261, 5.405, 23.328], [9.146, 10.323, 19.278], [7.314, 4.051, 19.546], [9.012, 10.614, 21.374], [0.259, 2.964, 23.378], [9.009, 4.112, 22.955], [9.105, 5.038, 19.187], [3.674, 7.859, 18.118], [3.758, 5.406, 23.329], [9.008, 2.64, 21.566], [1.958, 5.218, 19.274], [3.759, 8.214, 23.381], [7.259, 2.964, 23.384], [7.207, 2.55, 18.115], [0.45, 9.17, 19.325], [5.652, 3.821, 17.68], [9.011, 9.361, 22.957], [0.26, 8.213, 23.38], [0.26, 10.656, 23.331], [2.697, 4.708, 13.596], [0.077, 2.326, 17.411], [4.939, 3.182, 13.101], [2.605, 9.547, 17.393], [7.26, 6.585, 19.486], [0.538, 8.274, 16.47], [7.132, 1.318, 19.776], [0.258, 5.406, 23.329], [2.01, 4.111, 22.955], [3.018, 8.562, 14.272], [3.794, 6.507, 19.761], [3.779, 1.233, 19.769], [7.259, 10.654, 23.331], [2.199, 1.959, 17.689], [1.246, 7.205, 13.89], [9.011, 5.365, 21.371], [7.204, 9.29, 19.551], [2.01, 10.614, 21.374], [5.51, 5.366, 21.372], [5.51, 2.64, 21.568], [5.185, 6.526, 17.709], [5.51, 4.112, 22.956], [7.259, 6.776, 21.855], [9.579, 6.231, 17.6], [9.878, 2.19, 15.546], [0.166, 6.439, 19.781], [2.01, 2.64, 21.566], [5.945, 7.423, 14.302], [3.76, 2.964, 23.381], [3.759, 1.525, 21.857], [5.476, 5.131, 19.238], [7.26, 8.213, 23.382], [2.009, 5.365, 21.372], [2.01, 9.361, 22.956], [8.872, 1.348, 17.989], [2.302, 4.411, 16.524], [0.259, 6.776, 21.854], [5.51, 9.362, 22.957], [0.258, 1.525, 21.856], [2.009, 7.892, 21.564], [3.759, 10.655, 23.332], [8.976, 6.816, 14.354], [3.602, 4.106, 18.943], [2.089, 0.287, 19.138], [3.796, 9.207, 19.528], [7.259, 1.526, 21.857], [3.759, 6.776, 21.854], [5.467, 10.421, 19.359], [0.313, 1.233, 19.69], [7.16, 4.744, 15.124], [5.734, 10.662, 16.019], [7.348, 10.239, 15.196], [1.772, 9.932, 14.898], [3.406, 6.888, 15.492], [4.684, 4.383, 15.448], [5.676, 9.11, 17.498], [0.372, 3.961, 18.903], [8.897, 8.693, 17.97], [7.431, 7.653, 13.339], [7.436, 6.798, 16.593], [1.013, 9.861, 12.141], [0.141, 7.72, 18.174], [8.746, 3.93, 17.356], [9.49, 8.436, 12.638], [8.914, 5.484, 15.975], [8.526, 1.345, 14.678], [0.433, 0.291, 17.199], [6.066, 3.138, 14.663], [5.548, 1.152, 17.766], [1.941, 6.82, 18.036], [1.991, 5.508, 15.078], [7.526, 2.446, 13.608], [7.225, 7.954, 18.16]]}, "run_times": ["melt and quench of 2 cells with the learned potential PET-MAD, 64 runs (169 atoms): 2,321 to 8,262 s each on 4 vCPUs (AMD EPYC, Intel Xeon).", "r²SCAN relaxation, 128 runs (169 atoms): 108 to 1,834 s each on 16 vCPUs (AMD EPYC, Intel Xeon).", "HSE06 single point, 4 runs (169 atoms): 456 to 996 s each on 16 vCPUs (AMD EPYC, Intel Xeon)."]}